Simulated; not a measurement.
{"formula": "LiSrYSe3", "space_group": "C2/m", "property": "orbital make-up of the electronic states", "method": {"name": "r²SCAN+rVV10, with Löwdin's projections of the states", "program": "our DFT code", "known_error": "In our tests on 61 crystals, our DFT code and VASP agreed within 0.05 eV on a centre and 1 point on a share nine times in ten, but another choice of orbitals often changes a share by 10 to 60% of itself, and typically moves a centre by 0.1 eV, or by 0.3 for an early metal's d and 0.7 for a metal's p."}, "notes": ["Our DFT code projects the states on free atoms' orbitals, made orthogonal by Löwdin's method, and our own script averages over energy, so counts and shares are approximate.", "A shell's centre is the mean energy of the middle 80% of its filled states, over all its element's atoms, and its marks are the means around their 10% and 90% points. Its count includes its share of the bonds, so a formally empty shell has one too.", "Energies are from the valence-band top, and states are counted down to −17 eV. A shell may have gaps between its marks, so its centre is a mean and needn't be a level. Weight in a distant band can pull a mark far out, and the centre too.", "The shares of the highest filled and the lowest empty state are means over any states that are degenerate with them. Those within 0.3 eV can differ, since a flatter band nearby can outweigh that state.", "The rest of the states lies in shells that aren't named, such as most elements' outer s, or in no orbital, as between the atoms. Most metals' empty p shells aren't projected on, so their neighbours' counts and shares take in part of that weight.", "The empty d shell of Sr is projected on for the shares, and not for the counts.", "The d shells of Sr and Y are wide enough to take in part of the neighbours' states, so their weight in the filled states can be too high.", "These states are calculated without spin–orbit coupling, which would split Se 4p.", "The remaining notes are on the crystal's structure and ground state.", "The gap in r²SCAN+rVV10 is typically 20 to 30% too narrow, by our tests."], "values": {"filled_shells": {"Y 4d": {"electrons_per_atom": 1.8, "centre_eV": null, "lower_mark_eV": null, "upper_mark_eV": -1.2}, "Se 4p": {"electrons_per_atom": 5.1, "centre_eV": -1.79, "lower_mark_eV": -3.1, "upper_mark_eV": -0.5}}, "shares_within_0.3_eV_of_the_valence_band_top_percent": {"Se 4p": 89, "Sr 4d": 6, "Y 4d": 3, "the rest": 2}, "shares_within_0.3_eV_of_the_conduction_band_bottom_percent": {"Y 4d": 59, "Sr 4d": 29, "Se 4p": 6, "the rest": 6}, "shares_of_the_highest_filled_state_percent": {"Se 4p": 89, "Sr 4d": 7, "Y 4d": 3, "the rest": 1}, "shares_of_the_lowest_empty_state_percent": {"Y 4d": 59, "Sr 4d": 33, "Se 4p": 2, "the rest": 6}}, "structure": {"cell": {"a": 17.644, "b": 4.109, "c": 8.617, "beta": 104.2}, "sites": [["Li", "4i", 0.0035, 0, 0.7009], ["Sr", "4i", 0.3662, 0, 0.9346], ["Y", "4i", 0.3341, 0, 0.4122], ["Se", "2a", 0, 0, 0], ["Se", "2d", 0, 0.5, 0.5], ["Se", "4i", 0.1672, 0, 0.3569], ["Se", "4i", 0.176, 0, 0.8177]], "relaxed_in": "r²SCAN+rVV10", "starting_structure": "a calculated one from the Open Quantum Materials Database"}, "ground_state": {"method": "r²SCAN+rVV10", "program": "our DFT code", "energy_above_hull_meV_per_atom": 13, "magnetic_order": "none"}, "notes_on_the_results": {"notes": ["Part of Y 4d lies far down, among the s bands, which pull its lower mark down to −11.0 eV, and can pull its centre too, which comes out at −3.08 eV, so neither is given as a value."]}, "run_times": {"this_property": ["Our DFT code, r²SCAN+rVV10 single point with density of states, 2 runs (12 atoms, 147 k-points, 1,372-point k-mesh for the density of states): 31 s to 2.5 min each on 16 vCPUs.", "Of these, the runs added for the analysis of the shells (methods run: r²SCAN+rVV10) used 8.3 vCPU-minutes.", "Of these, the runs added for the analysis of the band edges (methods run: r²SCAN+rVV10) used 39 vCPU-minutes.", "A calculation may also rest on runs that weren't added for it."]}}